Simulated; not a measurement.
{"formula": "Ca7Ge3N2", "space_group": "Cmmm", "property": "orbital make-up of the electronic states", "method": {"name": "r²SCAN, with Löwdin's projections of the states", "program": "our DFT code", "known_error": "In our tests on 61 crystals, our DFT code and VASP agreed within 0.05 eV on a centre and 1 point on a share nine times in ten, but another choice of orbitals often changes a share by 10 to 60% of itself, and typically moves a centre by 0.1 eV, or by 0.3 for an early metal's d and 0.7 for a metal's p."}, "notes": ["Our DFT code projects the states on free atoms' orbitals, made orthogonal by Löwdin's method, and our own script averages over energy, so counts and shares are approximate.", "A shell's centre is the mean energy of the middle 80% of its filled states, over all its element's atoms, and its marks are the means around their 10% and 90% points. Its count includes its share of the bonds, so a formally empty shell has one too.", "What a shell has below the lowest energy that is counted, as in the 2s bands of N, O and F, is left out, so its count can be short.", "Energies are from the Fermi level, and states are counted down to −12 eV, or −17 for Ge 4s. A shell may have gaps between its marks, so its centre is a mean and needn't be a level. Weight in a distant band can pull a mark far out, and the centre too.", "Densities of states are of both spins, and are converged to about 5%, except beside narrow peaks and in dips. Those at the Fermi level are averaged over about 0.1 eV, so beside a steep edge they take in its tail.", "The rest of the states lies in shells that aren't named, such as most elements' outer s, or in no orbital, as between the atoms. Most metals' empty p shells aren't projected on, so their neighbours' counts and shares take in part of that weight.", "The empty d shell of Ca is projected on for the shares, and not for the counts.", "The d shell of Ca is wide enough to take in part of the neighbours' states, so its weight at the Fermi level can be too high."], "structure": {"cell": {"a": 4.721, "b": 23.521, "c": 4.799}, "sites": [["Ca", "2a", 0, 0, 0], ["Ca", "4i", 0, 0.2005, 0], ["Ca", "4i", 0, 0.4029, 0], ["Ca", "4j", 0, 0.0944, 0.5], ["Ge", "2c", 0.5, 0, 0.5], ["Ge", "4j", 0, 0.2862, 0.5], ["N", "4i", 0, 0.1044, 0]], "relaxed_in": "r²SCAN", "starting_structure": "a calculated one from the Alexandria database"}, "values": {"filled_shells": {"Ge 4s": {"electrons_per_atom": 1.7, "centre_eV": -7.71, "lower_mark_eV": -9.4, "upper_mark_eV": -5.6}, "Ge 4p": {"electrons_per_atom": 3.8, "centre_eV": -1.55, "lower_mark_eV": -3.4, "upper_mark_eV": -0.5}, "N 2p": {"electrons_per_atom": 4.9, "centre_eV": -2.01, "lower_mark_eV": -2.9, "upper_mark_eV": -1.3}}, "states_at_the_fermi_level_per_eV_per_atom": 0.16, "mean_states_per_eV_per_atom_in_ranges_from_the_fermi_level": {"−1.5 to 0 eV": 0.57, "−0.3 to 0 eV": 0.22, "0 to 0.3 eV": 0.097, "0 to 1.5 eV": 0.23}, "shares_at_the_fermi_level_percent": {"Ge 4p": 56, "Ca 3d": 29, "Ge 4s": 6, "N 2p": 4, "the rest": 5}, "states_at_the_fermi_level_per_eV_per_atom_of_its_element": {"Ca 3d": 0.077, "Ge 4s": 0.036, "Ge 4p": 0.35, "N 2p": 0.04}}, "ground_state": {"method": "r²SCAN", "program": "our DFT code", "energy_above_hull_meV_per_atom": 0, "magnetic_order": "none"}, "notes_on_the_results": {"notes": ["Within 1.5 eV of the Fermi level the density of states, per eV and atom and averaged over about 0.1 eV, is highest (1.11) at the lower end of that range. Within 1.5 eV of the Fermi level it is lowest (0.065) at +0.35 eV."]}, "run_times": {"this_property": ["Our DFT code, r²SCAN single point with density of states, 2 runs (12 atoms, 8×8×8 k-mesh, 14×14×14 k-mesh for the density of states): 53 to 67 s each on 16 vCPUs (AMD EPYC).", "Of these, the runs added for the analysis of the shells (methods run: r²SCAN) used 18 vCPU-minutes.", "Of these, the runs added for the analysis of the Fermi level (methods run: r²SCAN) used 14 vCPU-minutes.", "A calculation may also rest on runs that weren't added for it."]}}